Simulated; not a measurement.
{"formula": "SnGeO3", "space_group": "R-3", "property": "dielectric response", "method": {"name": "r²SCAN perturbation theory, at 0 K", "program": "dft", "known_error": "In our tests against measurements, in r²SCAN, electronic permittivities of main-group and closed-shell compounds were typically 4% too high (65 crystals), and static ones under 20 were 4% off (85, mostly measured at room temperature)."}, "notes": ["The indices and the reflectance, at normal incidence, hold well below the gap and above the vibrations, and the polarisability is by Clausius and Mossotti's relation. A single permittivity is a mean over directions, and the single index and the reflectance follow from the mean electronic permittivity. The principal indices are listed lowest first, and the birefringence is their spread.", "Tensors have x along a and y in the plane of a and b, and a Born tensor is that of the atom at its site's listed position, with a row for each direction of the field. An element's sites are numbered in the structure's order.", "The listed frequencies are harmonic, at Γ and transverse, with each degenerate set given once. Stability away from Γ wasn't calculated.", "The values leave out spin–orbit coupling.", "The remaining notes are on the crystal's structure and ground state.", "The gap in r²SCAN is typically 20 to 30% too narrow, by our tests."], "caution": "The crystal's structure or ground state is in some doubt; see the notes after the results.", "structure": {"cell": {"a": 15.534, "c": 7.192}, "sites": [["Sn", "18f", 0.0308, 0.2475, 0.4791], ["Ge", "18f", 0.0372, 0.2202, 0.9798], ["O", "18f", 0.0056, 0.7443, 0.215], ["O", "18f", 0.0161, 0.4462, 0.8039], ["O", "18f", 0.0621, 0.8794, 0.9003]], "relaxed_in": "r²SCAN", "starting_structure": "a calculated one from the Alexandria database"}, "values": {"static_permittivity": 16.4, "electronic_permittivity": 3.88, "ionic_permittivity": 12.5, "refractive_index": 1.97, "principal_refractive_indices": [1.966, 1.966, 1.977], "birefringence": 0.011, "reflectance_below_the_gap": 0.107, "electronic_polarisability_Å3_per_formula_unit": 9.76, "static_permittivity_tensor": [[13.0, 0, 0], [0, 13.0, 0], [0, 0, 23.3]], "electronic_permittivity_tensor": [[3.87, 0, 0], [0, 3.87, 0], [0, 0, 3.91]], "born_charges_e": [{"site": "Sn", "mean": 2.9, "tensor": [[3.14, 0.43, -0.33], [0.38, 2.46, -0.22], [-0.37, -0.28, 3.11]]}, {"site": "Ge", "mean": 3.55, "tensor": [[3.88, 0.19, -0.21], [0.31, 3.25, -0.01], [0.51, 0.31, 3.52]]}, {"site": "O1", "mean": -2.14, "tensor": [[-2.28, 0.34, -0.08], [0.43, -1.2, 0.15], [0.06, 0.04, -2.95]]}, {"site": "O2", "mean": -2.28, "tensor": [[-2.34, -0.33, 0.19], [-0.48, -2.35, 0.16], [0.35, 0.21, -2.15]]}, {"site": "O3", "mean": -2.04, "tensor": [[-2.0, -1.19, 0.01], [-1.23, -2.57, 0.05], [-0.08, 0.06, -1.54]]}], "infrared_active_frequencies_cm-1": [56, 57, 92, 102, 122, 138, 141, 165, 168, 191, 222, 252, 263, 278, 301, 313, 353, 378, 425, 440, 510, 543, 709, 730, 744, 770, 847, 882], "permittivity_that_each_adds": [3.98, 2.55, 0.64, 0.17, 0.38, 0.83, 0.08, 0.38, 0.33, 0.14, 0.21, 0.08, 0.0, 1.07, 0.08, 0.06, 0.22, 0.12, 0.3, 0.03, 0.02, 0.19, 0.19, 0.27, 0.0, 0.15, 0.06, 0.0], "other_optical_frequencies_cm-1": [33, 39, 69, 74, 92, 97, 111, 117, 141, 143, 198, 200, 207, 225, 263, 276, 318, 325, 359, 368, 410, 442, 498, 530, 711, 718, 751, 797, 808, 875], "highest_polar_longitudinal_frequency_cm-1": 882}, "ground_state": {"method": "r²SCAN", "program": "dft", "energy_above_hull_meV_per_atom": 62, "magnetic_order": "none"}, "notes_on_the_results": {"notes": ["Of the 12.5 that the ions add to the mean permittivity, 3.98 comes from the vibration at 56 cm⁻¹ (kinetic energy 77% Sn, 13% O and 10% Ge), 2.55 from that at 57 cm⁻¹ (66% Sn and 25% O) and 1.07 from that at 278 cm⁻¹ (81% O and 18% Ge). The polar vibrations' mean frequency, weighted by what each adds and taken over inverse squares, is 74 cm⁻¹.", "The lowest optical vibration's kinetic energy is 54% O and 38% Sn, and the highest one's 96% O.", "The structure's symmetry forbids piezoelectricity.", "The remaining notes are on the crystal's structure and ground state.", "Another structure of this formula, one from OQMD in space group R-3 too but with its atoms arranged differently, lies 61 meV per atom below the crystal."]}, "run_times": {"this_property": ["r²SCAN DFPT Γ-point phonons, permittivity and Born charges with their ground state (30 atoms, 32 k-points, further k-points of its own for the field's response): 1.8 min on 16 vCPUs (AMD EPYC)."]}}